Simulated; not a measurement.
{"formula": "Sr2NiHfS5", "space_group": "Cmc2_1", "property": "altermagnetism and spin splitting", "method": {"name": "r²SCAN", "program": "dft", "known_error": "Its classing of a given order agreed with a second analysis for all 137 antiferromagnets in our tests, so it is as sure as the calculated order and structure."}, "notes": ["The values leave out spin–orbit coupling.", "The remaining notes are on the crystal's structure and ground state.", "r²SCAN's large moments can open a gap in a chalcogenide or pnictide of Fe, Co or Ni that is really a metal, as FeSe is, though a real gap may also be over twice as wide.", "r²SCAN can choose the wrong magnetic order, or give one to a crystal that really has none."], "values": {"is_altermagnet": false, "largest_spin_moment_within_a_sphere_μB": 1.29, "best_other_order_less_best_altermagnet_meV_per_magnetic_atom": -14}, "structure": {"cell": {"a": 3.927, "b": 16.965, "c": 12.14}, "sites": [["Sr", "4a", 0, 0.1196, 0], ["Sr", "4a", 0, 0.1135, 0.3606], ["Ni", "4a", 0, 0.437, 0.1149], ["Hf", "4a", 0, 0.2007, 0.6956], ["S", "4a", 0, 0.0498, 0.7004], ["S", "4a", 0, 0.295, 0.3355], ["S", "4a", 0, 0.3076, 0.0526], ["S", "4a", 0, 0.3469, 0.6821], ["S", "4a", 0, 0.4974, 0.95]], "relaxed_in": "r²SCAN", "starting_structure": "a calculated one from the Alexandria database"}, "ground_state": {"method": "r²SCAN", "program": "dft", "energy_above_hull_meV_per_atom": 52, "magnetic_order": "antiferromagnetic"}, "notes_on_the_results": {"notes": ["In the calculated order, spins are opposed in all of the Ni–Ni pairs at 3.93 Å. The real crystal's pattern can be another.", "It isn't an altermagnet, since a translation takes one spin's atoms to the other's, which makes the two spins' bands the same at every k-point. Of the orders that were searched, the best altermagnet lies 14 meV per Ni higher. That compares the best order of each sort on the structure and k-points of the search's rougher runs, and so leaves out what each gains by relaxing."]}}